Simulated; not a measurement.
{"formula": "MnNiRuSi", "space_group": "F-43m", "property": "Bader charges", "method": {"name": "r²SCAN, with Bader's analysis of the density", "program": "our DFT code", "known_error": "In our tests on over 100 crystals, our DFT code's and VASP's mean charges of an element differed by 0.01 e in the median, and by about 0.3 e at most, in perchlorates, where our DFT code's match a calculation with all the electrons."}, "notes": ["A Bader charge is not an oxidation state: in a salt it's usually smaller, and in an alloy it also counts how the atoms share the space.", "Our own script averages the atoms' charges, and gives any maximum of the density on a bond between two like atoms of a non-metal or metalloid to those atoms.", "Electrons between the atoms, as in an electride, count as an atom's unless the density has a maximum there.", "The remaining notes are on the crystal's structure and ground state.", "r²SCAN can give a metal moments that are too large, or that the real one lacks, and can choose the wrong order."], "structure": {"cell": {"a": 5.814}, "sites": [["Mn", "4a", 0, 0, 0], ["Ni", "4c", 0.25, 0.25, 0.25], ["Ru", "4d", 0.75, 0.75, 0.75], ["Si", "4b", 0.5, 0.5, 0.5]], "relaxed_in": "r²SCAN", "starting_structure": "a calculated one from the Open Quantum Materials Database"}, "values": {"mean_charges_e": {"Mn": 0.77, "Ni": -0.2, "Ru": -0.89, "Si": 0.33}, "mean_basin_volumes_Å3": {"Mn": 9.6, "Ni": 11.5, "Ru": 16.3, "Si": 11.8}}, "ground_state": {"method": "r²SCAN", "program": "our DFT code", "energy_above_hull_meV_per_atom": 71, "magnetic_order": "ferromagnetic"}, "run_times": {"this_property": ["Our DFT code, r²SCAN single point with Bader charges (4 atoms, 16×16×16 k-mesh, spin-polarised): 98 s on 4 vCPUs (Intel Xeon)."]}}